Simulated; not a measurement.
{"formula": "VCoAs", "space_group": "Pnma", "property": "lattice thermal conductivity", "of": {"temperature_K": 300}, "method": {"name": "the phonons' Boltzmann equation with three-phonon, four-phonon and isotope scattering but none by spins, and wave-like tunnelling between branches, on forces from r²SCAN", "program": "The DFT code, phono3py 4.13 and FourPhonon 1.3, with our own scripts for the force constants", "known_error": "In our test of r²SCAN near 300 K on 44 crystals that are bonded in three dimensions, it lay typically 13% above single crystals' measured values and 50% above polycrystals', and one in ten was off by a factor of 2. None of those was a metal or a magnet, or held hydrogen."}, "notes": ["The conductivity is a mean over directions, for the perfect lattice as it is at 0 K, whether or not that survives to this temperature.", "The force constants were fitted to the forces in 118 randomly displaced supercells, without the long-range forces of Born charges, for which the crystal's gap in r²SCAN is too narrow.", "The forces are those of the antiferromagnetic state that was calculated, at 0 K. Heat that the spins carry is left out, and so is their scattering of phonons. That scattering would lower the lattice's part, above all where the spins are disordered. In our test at 300 K, MnF₂, MnO and MnTe, and NiO and Fe₂O₃ with a U, came out at 0.7 to 1.4 times their measured conductivities, but Cr₂O₃ at 3.4 times.", "The strongest bonds set the cubic forces' share, which says little of a loosely held atom.", "The carriers' medians are weighted by the heat that each mode carries, and that of the free path needn't be the product of the other two. These medians follow whichever modes still carry the heat, so more scattering can raise them.", "Branches are counted from the lowest at each wavevector.", "The phonons' mesh has 637 wavevectors, and a listed mode's share of the heat is that of all its equivalent wavevectors together. The modes nearest Γ also stand for the longer waves that the mesh misses, so their shares, and those of the lowest frequencies, depend on the mesh.", "Tunnelling between branches is in the conductivity, and is left out of the shares of the heat and of the medians.", "The grains' walls are taken to scatter every phonon. The values by axis within one grain include tunnelling.", "The crystal is taken as perfectly ordered, and any mixing of its elements on one kind of site, as in a solid solution, would usually lower the conductivity, and greatly if their masses differ widely.", "The heat capacity and the diffusivity too are the vibrations' alone.", "Wavevectors q are in the reciprocal axes of the conventional cell.", "The remaining notes are on the crystal's structure and ground state.", "r²SCAN can choose the wrong magnetic order, or give one to a crystal that really has none."], "caution": "The crystal's structure or ground state is in some doubt; see the notes after the results.", "values": {"conductivity_W_per_m_K": 16, "conductivity_by_axis_W_per_m_K": {"a": 15, "b": 16, "c": 16}, "isotopically_pure_conductivity_W_per_m_K": 16, "conductivity_in_100_nm_grains_W_per_m_K": 10, "conductivity_by_axis_within_one_100_nm_grain_W_per_m_K": {"a": 9.4, "b": 10, "c": 10}, "frequency_below_which_heat_is_carried_in_100_nm_grains_cm-1": {"50%": 124, "90%": 228}, "percent_of_heat_by_the_lowest_three_branches_in_100_nm_grains": 50, "lattice_thermal_diffusivity_mm2_per_s": 5.4, "isochoric_heat_capacity_MJ_per_m3_K": 2.91, "heat_carriers": {"median_free_path_nm": 37, "median_speed_km_per_s": 3.2, "median_lifetime_ps": 11, "percent_of_heat_capacity_that_carries_half_the_heat": 1.8}, "frequency_below_which_heat_is_carried_cm-1": {"50%": 100, "90%": 210}, "percent_of_heat_by_frequency_cm-1": {"0 to 50": 23, "50 to 75": 14, "75 to 100": 12, "100 to 125": 14, "125 to 150": 12, "150 to 175": 7, "175 to 200": 5, "200 to 225": 4, "225 to 250": 5, "over 250": 3}, "percent_of_heat_by_branch": {"1": 23, "2": 15, "3": 25, "4": 5, "5": 5, "6": 2, "7 to 36": 24}, "modes_that_carry_the_most_heat": [{"branch": 3, "at": "q = (0, 1/13, 0)", "equivalent_wavevectors": 2, "frequency_cm-1": 41, "speed_km_per_s": 5.9, "lifetime_ps": 95, "percent_of_heat": 3.2}, {"branch": 3, "at": "q = (1/7, 0, 0)", "equivalent_wavevectors": 2, "frequency_cm-1": 46, "speed_km_per_s": 5.7, "lifetime_ps": 77, "percent_of_heat": 2.9}, {"branch": 3, "at": "q = (0, 0, 1/7)", "equivalent_wavevectors": 2, "frequency_cm-1": 46, "speed_km_per_s": 6.5, "lifetime_ps": 53, "percent_of_heat": 2.2}, {"branch": 3, "at": "q = (0, 1/13, 1/7)", "equivalent_wavevectors": 4, "frequency_cm-1": 62, "speed_km_per_s": 6.2, "lifetime_ps": 31, "percent_of_heat": 2.0}, {"branch": 1, "at": "q = (1/7, 1/13, 1/7)", "equivalent_wavevectors": 8, "frequency_cm-1": 43, "speed_km_per_s": 3.3, "lifetime_ps": 49, "percent_of_heat": 1.7}, {"branch": 1, "at": "q = (0, 1/13, 1/7)", "equivalent_wavevectors": 4, "frequency_cm-1": 34, "speed_km_per_s": 3.5, "lifetime_ps": 75, "percent_of_heat": 1.5}, {"branch": 3, "at": "q = (1/7, 1/13, 1/7)", "equivalent_wavevectors": 8, "frequency_cm-1": 78, "speed_km_per_s": 6.0, "lifetime_ps": 13, "percent_of_heat": 1.5}, {"branch": 3, "at": "q = (1/7, 0, 1/7)", "equivalent_wavevectors": 4, "frequency_cm-1": 65, "speed_km_per_s": 6.1, "lifetime_ps": 22, "percent_of_heat": 1.5}], "heat_capacity_weighted_anharmonic_linewidth_percent_of_frequency": 0.45, "cubic_forces_at_classical_thermal_displacements_percent_of_harmonic": 16, "four_phonon_percent_of_heat_carrying_phonons_scattering": 4, "tunnelling_percent_of_conductivity": 1}, "structure": {"cell": {"a": 6.032, "b": 3.73, "c": 6.866}, "sites": [["V", "4c", 0.0241, 0.25, 0.1793], ["Co", "4c", 0.1406, 0.25, 0.5601], ["As", "4c", 0.2629, 0.25, 0.8767]], "relaxed_in": "r²SCAN", "starting_structure": "a calculated one from the Materials Project"}, "ground_state": {"method": "r²SCAN", "program": "dft", "energy_above_hull_meV_per_atom": 0, "magnetic_order": "antiferromagnetic"}, "notes_on_the_results": {"notes": ["The conductivity would be 6% higher without four-phonon scattering, and 2% lower in the relaxation-time approximation.", "Our own correction for the longest sound waves, which phono3py's mesh samples poorly, gives 11% of the conductivity.", "By the fitted force constants, the lowest optical mode at Γ is 131 cm⁻¹, with 60% of its kinetic energy on As, 27% on V and 12% on Co; and the lowest mode of the waves that double the cell, at q = (0, 0, 1/2), is 82 cm⁻¹, moving the atoms mostly along b, with 40% of its kinetic energy on As, 33% on Co and 27% on V. A mode can be low because its atoms are heavy, so these shares needn't show which atom is held most loosely.", "A separate calculation of its harmonic spectrum, by frozen waves, found no imaginary mode at its own wavevectors.", "The remaining notes are on the crystal's structure and ground state.", "Learned potentials relaxed some other structures of this formula and put them higher, and DFT didn't calculate them, so one may still be lower.", "Calculated moments can open a gap as narrow as this crystal's in one that is really a metal, as r²SCAN's do in TaSe₂, though a real gap may also be wider."]}, "run_times": {"this_property": ["Drawing of randomly displaced supercells: 2 s on 4 vCPUs (AMD EPYC).", "r²SCAN single point, 122 runs (spin-polarised): from 53 s (36 atoms, 48 k-points) to 5.9 min (60 atoms, 4×4×4 k-mesh) on 16 vCPUs, summing to 4.6 h.", "phono3py and FourPhonon, phonon Boltzmann transport with three-phonon scattering and randomly sampled four-phonon processes, after a fit of force constants to given forces (12 atoms, 637 three-phonon q-points): 3.7 min on 16 vCPUs (AMD EPYC).", "Together these used 74 vCPU-hours."]}}